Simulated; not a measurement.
{"formula": "Ag2NbF8", "space_group": "C2/m", "property": "magnetocrystalline anisotropy and orbital moments", "method": {"name": "r²SCAN with spin–orbit coupling, by second variation with a local stand-in for r²SCAN's exchange–correlation kernel in the spins' response", "program": "dft", "known_error": "On 20 ferromagnetic metals in our tests, given their measured structures and orders, it had the measured easy direction for 15 and the anisotropy constant within a factor of two for 10, but another order can reverse its sign."}, "notes": ["These values belong to the calculated collinear order, which may well not be the real one, and another order would have others.", "The finest k-mesh has 2,304 points, with 94 empty bands and a smearing of 0.1 eV.", "An element's sites are numbered as they come in the structure.", "The remaining notes are on the crystal's structure and ground state.", "Without a U, r²SCAN+rVV10 can turn an insulating oxide or halide with moments into a metal.", "r²SCAN+rVV10 can give a metal moments that are too large, or that the real one lacks, and can choose the wrong order."], "caution": "The crystal's structure or ground state is in some doubt; see the notes after the results.", "values": {"anisotropy_constant_MJ_per_m3": null}, "structure": {"cell": {"a": 9.526, "b": 7.66, "c": 4.448, "beta": 104.84}, "sites": [["Ag", "4i", 0.3638, 0, 0.6803], ["Nb", "2a", 0, 0, 0], ["F", "4i", 0.1262, 0, 0.7317], ["F", "4i", 0.3923, 0, 0.2004], ["F", "8j", 0.1188, 0.1778, 0.2365]], "relaxed_in": "r²SCAN+rVV10", "starting_structure": "a calculated one from the Alexandria database"}, "ground_state": {"method": "r²SCAN+rVV10", "program": "dft", "energy_above_hull_meV_per_atom": 41, "magnetic_order": "ferromagnetic", "kind_of_order_is_decided_in_this_method": false}, "notes_on_the_results": {"notes": ["None of the figures below is given as a value, since it is an oxide or a halide that comes out as a metal, which is often false and then spoils the anisotropy.", "Spin–orbit coupling is added to the collinear state by second variation. In r²SCAN the spin moments within atomic spheres are Ag 0.31, F2 0.16 μB. The net spin moment gives μ₀M = 0.07 T.", "The easiest direction comes out as [0.02 0 1]. Spins along [1 0 0.48] cost 0.296 meV per magnetic atom more, and along b, the hardest, 0.692. The barrier between the first two is K = 0.61 MJ/m³, to within about 0.01 from the k-points and their smearing.", "Orbital moments within atomic spheres, in second variation, with the spins along [0.02 0 1] and then along [1 0 0.48], and positive where parallel to the atom's spin: Ag 0.022 and 0.071; F2 0.000 and −0.007 μB.", "The remaining notes are on the crystal's structure and ground state.", "The magnetic order is undecided, since the lowest states are too close to rank with confidence.", "The ground state's Fermi level lies about 0.5 eV below a gap of about 2.0 eV, with 1 hole between them for every 11 atoms."]}, "run_times": {"this_property": ["r²SCAN single point with force-theorem magnetic anisotropy, 2 runs (11 atoms, 288 k-points, spin-polarised): 43 s and 2.2 min (2,304-point k-mesh for the non-self-consistent bands) on 16 vCPUs (AMD EPYC).", "pymatgen, Ewald sums of magnetic dipoles: 1 s on 4 vCPUs (AMD EPYC).", "Together these used 47 vCPU-minutes."]}}